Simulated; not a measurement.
{"formula": "Y5SiBi2", "space_group": "Pnma", "property": "electric field gradients and quadrupole couplings", "method": {"name": "r²SCAN+rVV10", "program": "dft", "known_error": "In our tests on 74 crystals, none a known magnet or with a U, 83 quadrupole couplings lay typically 10% from the measured ones, but small ones can be far off, and in four salts with nearly degenerate d orbitals Fe's Mössbauer splittings were mostly 1.6 to 3 times too large."}, "notes": ["The gradients are for atoms at rest. Vzz is the tensor's principal value of largest size. A coupling is the size of eQVzz/h, for the isotope's tabulated quadrupole moment Q (Stone, IAEA, INDC(NDS)-0833, 2021, and for Bi arXiv:2503.19488). A site's number counts its element's sites in the structure's order. The gradients are calculated with harder PAW data than usual, which can change the gradients at elements other than Bi by about a tenth.", "Spin–orbit coupling is left out, which can move the gradients at and beside Bi. In our tests it moved some heavy elements' by next to nothing, and Bi's in Bi₂Se₃ by over half.", "The gradients are those of the magnetic state, whose order, uneven filling of the orbitals or slight distortion can give a site a gradient or an asymmetry that the structure's symmetry forbids. Where it makes a site's atoms differ, the largest is given. An NQR line leaves out the hyperfine field of that order, which would split it."], "caution": "Some of these results are doubtful; see the notes after them.", "values": {"sites": {"Y1": {"Vzz_1e21_V_per_m2": -5.55, "asymmetry": 0.61}, "Y2": {"Vzz_1e21_V_per_m2": -3.21, "asymmetry": 0.82}, "Y3": {"Vzz_1e21_V_per_m2": -8.28, "asymmetry": 0.17}, "Y4": {"Vzz_1e21_V_per_m2": -7.79, "asymmetry": 0.56}, "Si": {"Vzz_1e21_V_per_m2": 1.68, "asymmetry": 0.12}, "Bi": {"Vzz_1e21_V_per_m2": -11.1, "asymmetry": 0.91, "Vzz_axis": "at 41° to its shortest bond (to Y)", "isotope": "209Bi", "quadrupole_coupling_size_MHz": 113, "highest_NQR_line_MHz": 17.5}}}, "structure": {"cell": {"a": 12.091, "b": 9.131, "c": 8.04}, "sites": [["Y", "4c", 0.0008, 0.25, 0.04], ["Y", "4c", 0.2104, 0.25, 0.3399], ["Y", "4c", 0.296, 0.25, 0.864], ["Y", "8d", 0.0645, 0.0515, 0.6812], ["Si", "4c", 0.4803, 0.25, 0.0838], ["Bi", "8d", 0.1729, 0.5095, 0.0695]], "relaxed_in": "r²SCAN+rVV10", "starting_structure": "a guess, made by putting other elements into another crystal's structure, and relaxing or resizing it with learned potentials"}, "ground_state": {"method": "r²SCAN+rVV10", "program": "dft", "energy_above_hull_meV_per_atom": 0, "magnetic_order": "ferromagnetic", "kind_of_order_is_decided_in_this_method": false}, "notes_on_the_results": {"notes": ["By Löwdin's projections, Bi's p orbital along the axis of Vzz holds 1.30 electrons, and the two across it 1.29 each on average. These counts move charge from anions to cations, so they compare only between sites with like neighbours, and to about 0.03 electron. In our tests an imbalance of under 0.2 electron followed the gradient poorly.", "At Y1, Y2, Y3, Y4 and Si, a coarser mesh of k-points may change the gradient by up to a quarter, or by 0.04 × 10²¹ V/m² where it is small.", "Where the asymmetry is near 1, Vzz's sign and axis say little.", "The remaining notes are on the crystal's structure and ground state.", "The magnetic order is undecided, since the lowest states are too close to rank with confidence. DFT often gives a metal weak moments that the real one lacks, so this one's may not be real."]}, "run_times": {"this_property": ["r²SCAN+rVV10 single point with electric field gradients, 2 runs (32 atoms, spin-polarised, 800 eV cutoff): 10 min (72 k-points) and 27 min (120 k-points) on 16 vCPUs (Intel Xeon).", "r²SCAN+rVV10 single point (32 atoms, 96 k-points, spin-polarised): 5.5 min on 16 vCPUs (Intel Xeon).", "Together these used 11 vCPU-hours."]}}